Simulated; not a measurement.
{"material": "amorphous SiO₂/largely crystalline HfO₂ with an oxide layer of 50% Dy and 50% Sr", "family": "dipole layers between amorphous silica and largely crystalline hafnia", "design": {"dopant": "Dy", "codopant": "Sr", "share": 50}, "added_cations_1e14_per_cm2": {"Dy": 3.63, "Sr": 3.63}, "method": "Learned potentials made this structure. NEP89 quenched the two films, and PET-MAD relaxed them, and then, with every mass set to 25 u, melted the middle of the stack at 5000 K, held it at 3200 K for 4.5 ps, cooled it to 1400 K in 9 ps and then to 100 K, and relaxed it. r²SCAN in our DFT code at 500 eV (PAW, Γ point, dipole correction) then relaxed it for up to 12 steps, towards 0.12 eV/Å. Atoms tagged 0 stayed where the potentials put them, and those tagged 2 moved as one body. The undoped stacks' and crystalline oxides' values were calculated beforehand in our DFT code, with the same PAW files. A threshold shift is the vacuum step of a blank, which is the same stack with a layer of HfO₂, less this stack's. The learned potential is poor for open 4f shells, so it melted Y in place of Dy, and only the DFT relaxation tells the two apart. There Dy is trivalent, with its 4f electrons held in the core, so their levels are left out of the gap.", "check_against_measurements": "This method missed its check: for six elements, differences between mean shifts were 0.32 V off, where 0.25 was allowed and predicting no change gives 0.44. That supports a large change's direction, and not its size. The other quantities are unchecked. Measured with Dy alone, in other stacks: about −0.25 V from a 1 nm cap, of which an unknown share reached the interface (Van Elshocht et al., Journal of Vacuum Science and Technology B 27, 209, 2009). Measured with Sr alone, in other stacks: the most negative of five caps of unknown dose (Kirsch et al., Applied Physics Letters, 2008), whose shifts were 0.25 to 0.6 V in size (Sivasubramani et al., VLSI Symposium 2007).", "limits": "There is no silicon channel, gate metal or fixed charge, and the layer was put at the interface by hand. The potentials have no explicit long-range electrostatics. PET-MAD's energies favour large dipoles more than r²SCAN's do, so it probably exaggerates differences between layers. The slab's free faces can set its gap. The melt's height is fixed by an assumed volume for each oxide, which the added thickness mostly repeats.", "note": "This is one small glass. Its step scatters from glass to glass by 0.6 to 1.2 V, depending on the layer, so only the mean of many is a prediction. A state's shares are as our DFT code divides it among the atoms, and another division would give other shares.", "caution": "Some of these results are doubtful; see the notes after them.", "zero_of_the_shifts": "The blank only adds HfO₂ to HfO₂, which should shift nothing, yet its vacuum step lies 0.26 ± 0.05 V from that of the stack with no layer, for an unknown cause. So the zero of these shifts is unsure by about that much, and those from the blank were mostly more negative than the measured ones.", "threshold_shift_of_all_cells_V": {"mean": -0.905, "standard_error": 0.085, "cells": 127, "mean_from_the_stack_with_no_layer": -0.65}, "r2SCAN": {"vacuum_step_hafnia_less_silica_eV": 0.068, "slab_gap_eV": 3.756, "highest_filled_state_shares": {"O": 0.95, "Si": 0.0, "Hf": 0.05, "Sr": 0.0, "Dy": 0.01}, "lowest_empty_state_shares": {"O": 0.66, "Si": 0.23, "Hf": 0.02, "Sr": 0.06, "Dy": 0.03}, "threshold_shift_V": -1.627, "largest_force_left_eV_per_angstrom": 0.231, "dopants": {"Dy": {"effective_coordination_number": 5.01, "oxygen_bond_angstrom": 2.234, "share_of_its_oxygens_on_Si": 0.47, "share_of_its_oxygens_on_Hf": 0.63}, "Sr": {"effective_coordination_number": 5.22, "oxygen_bond_angstrom": 2.51, "share_of_its_oxygens_on_Si": 0.4, "share_of_its_oxygens_on_Hf": 0.6}}, "Si_O_Si_bridges": 42, "oxygens_on_one_Si": 12, "O_O_bonds": 0}, "structure_from_the_learned_potentials": {"cell_angstrom": [10.5, 10.5, 29.0], "elements": "O O Si O O O O Si Si O O Si O O O Si O O Si Si Si O O Si O O O Si O O Si Si O O O O O Si Si O O O Si Si O O Si O O Si O O O O O O O O O Si O Si Si O O O O Si Si O O Si O Hf O Hf O Hf Hf O O Hf Hf O O O O Hf O O O O O O O Hf O Hf O Hf O Hf O O Hf O O Hf O O O Hf O Hf O O O O O Hf O O O Hf O O O O Hf Hf O Hf Hf Hf O O O Hf O O O O O Hf Sr Sr Dy O O O Dy Dy Dy Sr O O O O O Sr O O", "tags": "011101000101001110010010000011001100010010101110111010100001101011110111112211121121222211222112111112122111222222221111121112121221121222211222111111111111111111", "positions_angstrom": [[2.293, 9.936, 7.114], [7.732, 1.147, 10.095], [6.91, 9.606, 13.186], [6.859, 0.727, 13.162], [10.026, 10.475, 7.319], [9.404, 7.265, 11.961], [7.614, 9.796, 6.01], [3.198, 8.731, 6.519], [0.568, 2.601, 8.587], [5.855, 4.293, 13.283], [9.346, 1.275, 5.222], [3.955, 1.25, 11.011], [1.461, 1.271, 8.594], [9.196, 4.045, 5.353], [6.808, 6.585, 12.58], [6.775, 5.512, 9.555], [8.373, 9.369, 13.934], [6.15, 9.936, 8.166], [1.002, 10.329, 8.013], [5.55, 5.523, 12.326], [3.392, 6.002, 7.395], [3.493, 7.612, 7.672], [7.284, 8.944, 11.696], [0.441, 7.893, 5.719], [5.853, 1.203, 6.204], [0.282, 7.858, 7.36], [1.754, 5.787, 7.462], [6.083, 5.442, 6.661], [7.723, 6.735, 10.097], [5.235, 0.367, 10.511], [0.398, 6.431, 8.171], [9.341, 2.633, 6.142], [7.571, 4.068, 9.561], [3.71, 2.466, 9.936], [2.081, 8.043, 5.447], [0.166, 2.857, 7.045], [4.703, 9.292, 6.038], [3.083, 3.91, 9.568], [6.062, 10.117, 6.549], [10.09, 9.16, 5.138], [3.179, 7.691, 16.133], [6.029, 2.026, 8.665], [2.644, 5.263, 12.414], [9.2, 10.286, 5.914], [0.8, 9.574, 9.441], [1.532, 3.757, 9.134], [1.25, 10.051, 10.936], [9.614, 5.577, 7.575], [0.345, 0.534, 11.829], [1.81, 8.623, 15.941], [9.768, 2.605, 9.504], [6.267, 6.156, 8.104], [0.859, 8.08, 14.775], [4.55, 5.86, 6.194], [2.74, 0.165, 10.993], [10.116, 6.56, 5.207], [7.469, 5.895, 5.888], [5.995, 3.833, 6.665], [8.076, 2.392, 7.122], [6.331, 0.612, 9.364], [4.87, 0.618, 15.492], [9.087, 5.544, 5.999], [8.327, 2.727, 10.208], [3.85, 4.76, 8.365], [1.19, 8.576, 11.641], [2.977, 4.727, 10.937], [5.607, 5.335, 10.686], [0.437, 7.21, 11.3], [6.465, 2.39, 7.147], [8.606, 2.954, 11.786], [0.383, 6.667, 9.765], [7.787, 7.4, 11.56], [6.4, 4.674, 20.075], [9.675, 8.38, 18.472], [4.66, 0.427, 21.853], [8.152, 1.689, 23.432], [8.132, 9.801, 18.306], [1.142, 5.103, 19.517], [3.357, 1.208, 16.837], [6.398, 2.84, 23.861], [9.027, 7.914, 16.604], [4.717, 9.146, 15.621], [9.898, 4.275, 22.329], [2.895, 1.768, 20.104], [4.659, 5.677, 21.847], [9.905, 0.398, 23.806], [1.149, 0.432, 21.848], [4.654, 6.936, 23.429], [2.84, 9.718, 20.196], [4.038, 6.09, 12.757], [9.908, 8.09, 23.859], [8.155, 8.405, 22.045], [4.657, 8.404, 22.04], [7.846, 7.384, 19.127], [7.91, 4.672, 17.887], [4.653, 1.689, 23.432], [6.381, 1.924, 19.876], [4.546, 5.508, 19.634], [1.084, 8.644, 17.412], [6.42, 3.158, 17.977], [4.481, 9.889, 17.889], [1.15, 1.69, 23.43], [1.197, 4.183, 17.758], [1.149, 3.156, 22.039], [1.151, 6.94, 23.425], [4.968, 7.419, 19.294], [9.978, 1.696, 19.559], [8.14, 0.86, 19.608], [6.409, 0.399, 23.803], [4.652, 3.151, 22.037], [2.902, 5.647, 23.791], [9.905, 9.527, 22.332], [8.148, 5.682, 21.848], [2.901, 4.27, 22.326], [8.15, 3.155, 22.041], [1.144, 5.68, 21.845], [4.855, 4.811, 17.753], [2.939, 4.448, 20.276], [6.253, 9.852, 20.15], [9.401, 7.813, 14.764], [2.668, 6.215, 18.58], [2.902, 8.087, 23.857], [4.61, 2.068, 18.084], [4.627, 0.844, 19.797], [9.863, 4.328, 20.222], [6.403, 5.647, 23.805], [10.282, 6.604, 19.177], [6.402, 8.089, 23.862], [6.414, 8.647, 18.512], [6.408, 9.522, 22.334], [8.16, 0.432, 21.85], [1.232, 0.762, 19.774], [8.318, 5.496, 19.629], [6.401, 4.274, 22.331], [7.919, 1.871, 17.861], [9.9, 2.841, 23.859], [2.902, 0.398, 23.799], [8.154, 6.937, 23.433], [2.901, 2.839, 23.857], [4.089, 1.801, 12.51], [10.185, 9.6, 20.041], [1.154, 8.407, 22.035], [9.899, 5.648, 23.801], [2.905, 9.523, 22.332], [6.899, 5.654, 15.849], [10.032, 4.424, 13.219], [9.078, 1.098, 12.916], [8.906, 5.979, 14.544], [6.066, 8.08, 16.578], [5.636, 8.919, 13.876], [2.933, 4.84, 16.698], [5.574, 2.304, 14.175], [3.025, 8.322, 18.634], [10.072, 2.467, 17.072], [2.564, 10.027, 15.533], [1.585, 0.925, 17.761], [1.227, 6.126, 12.202], [10.105, 2.213, 14.363], [2.128, 4.22, 13.504], [1.962, 1.734, 13.722], [3.038, 2.803, 15.753], [6.331, 3.263, 15.981]]}, "structure_after_r2SCAN": {"cell_angstrom": [10.5, 10.5, 29.0], "elements": "O O Si O O O O Si Si O O Si O O O Si O O Si Si Si O O Si O O O Si O O Si Si O O O O O Si Si O O O Si Si O O Si O O Si O O O O O O O O O Si O Si Si O O O O Si Si O O Si O Hf O Hf O Hf Hf O O Hf Hf O O O O Hf O O O O O O O Hf O Hf O Hf O Hf O O Hf O O Hf O O O Hf O Hf O O O O O Hf O O O Hf O O O O Hf Hf O Hf Hf Hf O O O Hf O O O O O Hf Sr Sr Dy O O O Dy Dy Dy Sr O O O O O Sr O O", "tags": "011101000101001110010010000011001100010010101110111010100001101011110111112211121121222211222112111112122111222222221111121112121221121222211222111111111111111111", "positions_angstrom": [[2.293, 9.936, 7.114], [7.741, 1.108, 10.055], [6.87, 9.554, 12.86], [6.826, 0.666, 12.891], [10.026, 10.475, 7.319], [9.523, 7.387, 11.848], [7.614, 9.796, 6.01], [3.198, 8.731, 6.519], [0.568, 2.601, 8.587], [5.826, 4.408, 13.317], [9.346, 1.275, 5.222], [3.922, 1.259, 10.891], [1.461, 1.271, 8.594], [9.196, 4.045, 5.353], [6.953, 6.619, 12.446], [6.846, 5.469, 9.517], [8.255, 9.243, 13.733], [6.15, 9.936, 8.166], [1.002, 10.329, 8.013], [5.646, 5.599, 12.275], [3.392, 6.002, 7.395], [3.493, 7.612, 7.672], [7.362, 8.936, 11.372], [0.441, 7.893, 5.719], [5.853, 1.203, 6.204], [0.282, 7.858, 7.36], [1.754, 5.787, 7.462], [6.083, 5.442, 6.661], [7.897, 6.631, 9.984], [5.193, 0.342, 10.447], [0.398, 6.431, 8.171], [9.341, 2.633, 6.142], [7.604, 4.007, 9.526], [3.695, 2.424, 9.772], [2.081, 8.043, 5.447], [0.166, 2.857, 7.045], [4.703, 9.292, 6.038], [3.083, 3.902, 9.581], [6.062, 10.117, 6.549], [10.09, 9.16, 5.138], [3.225, 7.424, 15.648], [6.029, 2.026, 8.665], [2.804, 5.338, 12.461], [9.2, 10.286, 5.914], [0.792, 9.52, 9.392], [1.517, 3.769, 9.164], [1.274, 9.93, 10.885], [9.614, 5.577, 7.575], [0.275, 0.258, 11.82], [1.887, 8.407, 15.524], [9.779, 2.552, 9.502], [6.267, 6.156, 8.104], [0.825, 8.072, 14.365], [4.55, 5.86, 6.194], [2.686, 0.195, 10.95], [10.116, 6.56, 5.207], [7.469, 5.895, 5.888], [5.995, 3.833, 6.665], [8.076, 2.392, 7.122], [6.334, 0.602, 9.354], [5.069, 0.309, 15.168], [9.087, 5.544, 5.999], [8.342, 2.676, 10.212], [3.85, 4.76, 8.365], [1.47, 8.435, 11.497], [3.041, 4.557, 11.053], [5.691, 5.327, 10.648], [0.561, 7.146, 11.269], [6.465, 2.39, 7.147], [8.644, 2.863, 11.784], [0.431, 6.599, 9.75], [7.91, 7.407, 11.387], [6.628, 4.206, 19.528], [9.861, 7.95, 18.059], [4.884, -0.096, 21.372], [8.376, 1.166, 22.951], [8.339, 9.366, 17.821], [1.397, 4.698, 19.049], [3.625, 0.919, 16.56], [6.622, 2.317, 23.38], [9.151, 7.481, 16.221], [4.809, 8.857, 15.181], [10.122, 3.752, 21.849], [3.152, 1.235, 19.624], [4.884, 5.154, 21.367], [10.129, -0.124, 23.325], [1.373, -0.09, 21.368], [4.878, 6.414, 22.948], [2.946, 9.17, 19.728], [4.149, 6.272, 12.571], [10.132, 7.567, 23.378], [8.38, 7.882, 21.565], [4.881, 7.881, 21.56], [8.027, 6.93, 18.646], [8.29, 4.215, 17.462], [4.877, 1.166, 22.951], [6.672, 1.469, 19.537], [4.756, 5.079, 19.11], [1.218, 8.36, 17.021], [6.733, 2.769, 17.654], [4.682, 9.58, 17.499], [1.374, 1.167, 22.95], [1.439, 3.876, 17.224], [1.373, 2.634, 21.558], [1.376, 6.417, 22.945], [5.189, 7.002, 18.797], [10.227, 1.222, 19.176], [8.417, 0.356, 19.207], [6.633, -0.124, 23.323], [4.876, 2.628, 21.556], [3.126, 5.124, 23.31], [10.129, 9.004, 21.852], [8.372, 5.16, 21.368], [3.125, 3.747, 21.846], [8.374, 2.633, 21.56], [1.368, 5.157, 21.365], [5.102, 4.49, 17.209], [3.17, 3.976, 19.77], [6.487, 9.371, 19.679], [9.392, 7.625, 14.371], [2.9, 5.822, 18.137], [3.126, 7.564, 23.376], [4.897, 1.784, 17.755], [4.955, 0.415, 19.377], [10.13, 3.864, 19.722], [6.627, 5.124, 23.324], [10.486, 6.186, 18.765], [6.626, 7.566, 23.382], [6.638, 8.22, 18.018], [6.632, 9.0, 21.854], [8.384, -0.091, 21.37], [1.482, 0.261, 19.311], [8.593, 5.078, 19.195], [6.625, 3.751, 21.851], [8.138, 1.414, 17.498], [10.124, 2.318, 23.378], [3.126, -0.125, 23.319], [8.378, 6.414, 22.952], [3.125, 2.316, 23.376], [4.027, 1.868, 12.353], [10.287, 9.158, 19.628], [1.379, 7.884, 21.554], [10.123, 5.126, 23.32], [3.13, 9.0, 21.851], [7.097, 5.298, 15.538], [10.318, 4.17, 13.149], [9.058, 0.97, 12.899], [9.04, 5.766, 14.118], [6.17, 7.746, 16.066], [5.543, 8.804, 13.351], [3.126, 4.544, 16.089], [5.533, 2.213, 14.027], [3.272, 7.909, 18.112], [10.229, 2.221, 16.824], [2.702, 9.791, 15.152], [1.785, 0.655, 17.302], [1.298, 6.017, 12.149], [10.326, 1.999, 14.221], [2.446, 4.528, 13.799], [2.051, 1.207, 13.599], [3.487, 2.457, 15.31], [6.722, 2.892, 15.641]]}, "notes_on_the_results": {"known_limit": "Where our DFT code holds a lanthanide's 4f shell in the core, it uses pslibrary's PAW files with an added f projector. That projector was set by agreement with VASP, so a repeat in VASP isn't wholly independent. "}, "run_times": ["melt and quench of 2 cells with the learned potential PET-MAD, 64 runs (162 atoms): 2,756 to 5,917 s each on 4 vCPUs (AMD EPYC, Intel Xeon).", "r²SCAN relaxation in our DFT code, 128 runs (162 atoms): 117 to 657 s each on 16 vCPUs (AMD EPYC, Intel Xeon).", "HSE06 single point in our DFT code, 3 runs (162 atoms): 577 to 1,061 s each on 16 vCPUs (AMD EPYC, Intel Xeon)."]}